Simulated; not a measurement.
{"formula": "BaYPdS3", "space_group": "Cmcm", "property": "orbital make-up of the electronic states", "method": {"name": "r²SCAN, with Löwdin's projections of the states", "program": "our DFT code", "known_error": "In our tests on 61 crystals, our DFT code and VASP agreed within 0.05 eV on a centre and 1 point on a share nine times in ten, but another choice of orbitals often changes a share by 10 to 60% of itself, and typically moves a centre by 0.1 eV, or by 0.3 for an early metal's d and 0.7 for a metal's p."}, "notes": ["Our DFT code projects the states on free atoms' orbitals, made orthogonal by Löwdin's method, and our own script averages over energy, so counts and shares are approximate.", "A shell's centre is the mean energy of the middle 80% of its filled states, over all its element's atoms, and its marks are the means around their 10% and 90% points. Its count includes its share of the bonds, so a formally empty shell has one too.", "Energies are from the Fermi level, and states are counted down to −12 eV, or −17 for Ba 5p, Y 4d and S 3p. A shell may have gaps between its marks, so its centre is a mean and needn't be a level. Weight in a distant band can pull a mark far out, and the centre too.", "Densities of states are of both spins, and are converged to about 5%, except beside narrow peaks and in dips. Those at the Fermi level are averaged over about 0.1 eV, so beside a steep edge they take in its tail.", "The rest of the states lies in shells that aren't named, such as most elements' outer s, or in no orbital, as between the atoms. Most metals' empty p shells aren't projected on, so their neighbours' counts and shares take in part of that weight.", "The empty d shell of Ba is projected on for the shares, and not for the counts.", "The d shells of Ba and Y are wide enough to take in part of the neighbours' states, so their weight in the filled states and at the Fermi level can be too high.", "These states are calculated without spin–orbit coupling, which would split Ba 5p."], "values": {"filled_shells": {"Ba 5p": {"electrons_per_atom": 6.0, "centre_eV": -12.75, "lower_mark_eV": -13.7, "upper_mark_eV": -11.9}, "Y 4d": {"electrons_per_atom": 1.9, "centre_eV": null, "lower_mark_eV": null, "upper_mark_eV": -0.8}, "Pd 4d": {"electrons_per_atom": 9.1, "centre_eV": -2.53, "lower_mark_eV": -4.6, "upper_mark_eV": -0.4}, "S 3p": {"electrons_per_atom": 4.9, "centre_eV": -2.86, "lower_mark_eV": -4.7, "upper_mark_eV": -0.7}}, "states_at_the_fermi_level_per_eV_per_atom": 0.61, "mean_states_per_eV_per_atom_in_ranges_from_the_fermi_level": {"−1.5 to 0 eV": 0.76, "−0.3 to 0 eV": 0.91, "0 to 0.3 eV": 0.43, "0 to 1.5 eV": 0.11}, "shares_at_the_fermi_level_percent": {"S 3p": 48, "Pd 4d": 41, "Y 4d": 4, "Ba 5d": 3, "the rest": 4}, "states_at_the_fermi_level_per_eV_per_atom_of_its_element": {"Ba 5d": 0.098, "Y 4d": 0.16, "Pd 4d": 1.51, "S 3p": 0.59}}, "structure": {"cell": {"a": 3.982, "b": 13.835, "c": 10.255}, "sites": [["Ba", "4c", 0, 0.2518, 0.25], ["Y", "4a", 0, 0, 0], ["Pd", "4c", 0, 0.5226, 0.25], ["S", "4c", 0, 0.9269, 0.25], ["S", "8f", 0, 0.366, 0.559]], "relaxed_in": "r²SCAN", "starting_structure": "a calculated one from the Open Quantum Materials Database"}, "ground_state": {"method": "r²SCAN", "program": "our DFT code", "energy_above_hull_meV_per_atom": 90, "magnetic_order": "none"}, "notes_on_the_results": {"notes": ["Part of Y 4d lies far down, among the s bands, which pull its lower mark down to −11.7 eV, and can pull its centre too, which comes out at −3.59 eV, so neither is given as a value.", "Within 1.5 eV of the Fermi level the density of states, per eV and atom and averaged over about 0.1 eV, is highest (1.30) at −1.35 eV. It stays above half of that from −1.78 to −1.18 eV, which reaches beyond those 1.5 eV. Within 1.5 eV of the Fermi level it is lowest (0.000) at +1.20 eV."]}, "run_times": {"this_property": ["Our DFT code, r²SCAN single point with density of states, 2 runs (12 atoms, 324 k-points, 2,023-point k-mesh for the density of states): 32 to 47 s each on 16 vCPUs (AMD EPYC).", "Of these, the runs added for the analysis of the shells (methods run: r²SCAN) used 13 vCPU-minutes.", "Of these, the runs added for the analysis of the Fermi level (methods run: r²SCAN) used 8.5 vCPU-minutes.", "A calculation may also rest on runs that weren't added for it."]}}